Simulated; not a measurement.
{"formula": "MnCoGe", "space_group": "Pnma", "property": "orbital make-up of the electronic states", "method": {"name": "r²SCAN, with Löwdin's projections of the states", "program": "our DFT code", "known_error": "In our tests on 61 crystals, our DFT code and VASP agreed within 0.05 eV on a centre and 1 point on a share nine times in ten, but another choice of orbitals often changes a share by 10 to 60% of itself, and typically moves a centre by 0.1 eV, or by 0.3 for an early metal's d and 0.7 for a metal's p."}, "notes": ["Our DFT code projects the states on free atoms' orbitals, made orthogonal by Löwdin's method, and our own script averages over energy, so counts and shares are approximate.", "A shell's centre is the mean energy of the middle 80% of its filled states, over all its element's atoms, and its marks are the means around their 10% and 90% points. Its count includes its share of the bonds, so a formally empty shell has one too.", "Energies are from the Fermi level, and states are counted down to −12 eV, or −17 for Ge 4s and Ge 4p. A shell may have gaps between its marks, so its centre is a mean and needn't be a level. Weight in a distant band can pull a mark far out, and the centre too.", "Densities of states are of both spins, and are converged to about 5%, except beside narrow peaks and in dips. Those at the Fermi level are averaged over about 0.1 eV, so beside a steep edge they take in its tail.", "The rest of the states lies in shells that aren't named, such as most elements' outer s, or in no orbital, as between the atoms. Most metals' empty p shells aren't projected on, so their neighbours' counts and shares take in part of that weight.", "The remaining notes are on the crystal's structure and ground state.", "A real form can lie above another if it is made at high pressure or temperature. DFT can also misrank two forms, as r²SCAN puts rutile above anatase, and hcp Co above bcc.", "r²SCAN puts the magnetic metals Cr, Fe and Co too low in energy beside many of their compounds, so one that has been made can seem unstable, most of all where that element is among its competing phases.", "r²SCAN can give a metal moments that are too large, or that the real one lacks, and can choose the wrong order.", "r²SCAN's large moments on Mn made several metals' volumes over 5% too large in our tests."], "values": {"filled_shells": {"Mn 3d": {"electrons_per_atom": 5.7, "centre_eV": -2.88, "lower_mark_eV": -4.7, "upper_mark_eV": -1.1}, "Co 3d": {"electrons_per_atom": 8.0, "centre_eV": -1.93, "lower_mark_eV": -4.0, "upper_mark_eV": -0.8}, "Ge 4s": {"electrons_per_atom": 1.5, "centre_eV": -9.81, "lower_mark_eV": -11.3, "upper_mark_eV": -5.5}, "Ge 4p": {"electrons_per_atom": 3.3, "centre_eV": -4.19, "lower_mark_eV": -6.4, "upper_mark_eV": -1.6}}, "states_at_the_fermi_level_per_eV_per_atom": 0.16, "mean_states_per_eV_per_atom_in_ranges_from_the_fermi_level": {"−1.5 to 0 eV": 1.01, "−0.3 to 0 eV": 0.19, "0 to 0.3 eV": 0.24, "0 to 1.5 eV": 0.57}, "shares_at_the_fermi_level_percent": {"Co 3d": 40, "Ge 4p": 28, "Mn 3d": 20, "Ge 4s": 4, "the rest": 8}, "states_at_the_fermi_level_per_eV_per_atom_of_its_element": {"Mn 3d": 0.094, "Co 3d": 0.19, "Ge 4s": 0.02, "Ge 4p": 0.14}}, "structure": {"cell": {"a": 5.903, "b": 3.827, "c": 6.891}, "sites": [["Mn", "4c", 0.0148, 0.25, 0.194], ["Co", "4c", 0.161, 0.25, 0.558], ["Ge", "4c", 0.2707, 0.25, 0.882]], "relaxed_in": "r²SCAN", "starting_structure": "a calculated one from the Materials Project"}, "ground_state": {"method": "r²SCAN", "program": "our DFT code", "energy_above_hull_meV_per_atom": 21, "magnetic_order": "ferromagnetic"}, "notes_on_the_results": {"notes": ["Within 1.5 eV of the Fermi level the density of states, per eV and atom and averaged over about 0.1 eV, is highest (2.00) at the lower end of that range. Within 1.5 eV of the Fermi level it is lowest (0.16) at −0.05 eV.", "The remaining notes are on the crystal's structure and ground state.", "The crystal lies 21 meV per atom above another structure of this formula, one built by analogy with a form of MnRhGe, in space group Ima2."]}, "run_times": {"this_property": ["Our DFT code, r²SCAN single point with density of states (12 atoms, 270 k-points, 1,870-point k-mesh for the density of states, spin-polarised): 1.9 min on 16 vCPUs (AMD EPYC)."]}}